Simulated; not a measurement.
{"formula": "La4SnSi", "space_group": "P2_1/m", "property": "magnetic moments under pressure", "method": {"name": "r²SCAN, from cells of slightly less and more volume with the shape and atoms relaxed, at 0 K", "program": "dft", "known_error": "In our tests of r²SCAN on three strongly magnetic metals, the net moment's fall with pressure was within 12% of the measured one in two of them, but three times too small in YFe₂, and in 29 crystals whose d ln m/d ln V was 1 or more, another meta-GGA found no magnetic order in half, and typically differed by a factor of two in the rest."}, "notes": ["The values leave out spin–orbit coupling.", "The remaining notes are on the crystal's structure and ground state.", "r²SCAN can give a metal moments that are too large, or that the real one lacks, and can choose the wrong order."], "caution": "Some of these results are doubtful; see the notes after them.", "structure": {"cell": {"a": 5.977, "b": 7.031, "c": 9.109, "beta": 101.16}, "sites": [["La", "2e", 0.1629, 0.25, 0.0477], ["La", "2e", 0.7917, 0.25, 0.6279], ["La", "4f", 0.3285, 0.5238, 0.7475], ["Sn", "2e", 0.2255, 0.25, 0.4181], ["Si", "2e", 0.6551, 0.25, 0.9478]], "relaxed_in": "r²SCAN", "starting_structure": "a calculated one from the Alexandria database"}, "values": {"log_moment_slope_with_log_volume": null, "hydrostatic_bulk_modulus_GPa": null}, "ground_state": {"method": "r²SCAN", "program": "dft", "energy_above_hull_meV_per_atom": 62, "magnetic_order": "ferromagnetic", "kind_of_order_is_decided_in_this_method": false}, "notes_on_the_results": {"notes": ["The moments end in another state, even with no strain, so the numbers that follow may be far off, and don't count as results. With 2% less and more volume (steps of 0.02 in ln V), and the shape and atoms relaxed, in the same magnetic order, the pressure changes by +0.90 and −0.86 GPa, which is a bulk modulus of 44.2 GPa. Each 1% of volume changes a by 0.42%, b by 0.32% and c by 0.26%, and the angles too. The integral of the spin density's size, which is 0.24 μB per atom, changes by −12.08% when squeezed and by +20.00% when stretched, but some spins turn over, so no slope is given.", "Its elastic constants didn't settle whether the structure is mechanically stable, and these results are for it with its symmetry kept.", "The remaining notes are on the crystal's structure and ground state.", "The magnetic order is undecided, since a rougher run with opposed spins, which are slight within the atomic spheres, ended near or below parallel spins and wasn't followed up."]}, "run_times": {"this_property": ["r²SCAN relaxation in a fixed cell, 9 runs (12 atoms, 270 k-points, spin-polarised): from 3.8 min (5 steps) to 7.7 min (6 steps) on 16 vCPUs, summing to 50 min."]}}